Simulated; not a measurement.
{"formula": "CsOH", "space_group": "Cmc2_1", "property": "relaxed structure and ground state", "method": {"name": "BEEF-vdW", "program": "VASP 6.6.1", "in_general": "The crystal is relaxed with density functional theory in VASP, a plane-wave PAW code, using BEEF-vdW, a nonlocal van der Waals functional that was trained on molecules, solids and surfaces, with spin. DFT starts from a learned potential's guess (PET-MAD or PET-OMat) where that lies near the starting structure, and from the starting structure too where the guess goes far. A few collinear magnetic orders are tried wherever a moment survives, and the relaxation keeps the starting symmetry unless such an order lowers it. All this is at 0 K, for perfectly ordered crystals, without zero-point energy, spin–orbit coupling or a Hubbard U. VASP gives the energies, forces and stresses, and our own optimiser moves the atoms and the cell, with the stress corrected for the finite cutoff.", "caveats": ["At room temperature it is in Cmcm, with each H in one of two places at random. This is an ordered model of it."]}, "values": {"volume_Å3_per_atom": 22.96, "density_g_per_cm3": 3.61, "formation_energy_eV_per_atom": -1.307, "band_gap_eV": 3.06, "least_direct_gap_eV": 3.12, "magnetic_order": "none"}, "structure": {"cell": {"a": 4.54, "b": 13.164, "c": 4.611}, "sites": [["Cs", "4a", 0, 0.1467, 0], ["O", "4a", 0, 0.3695, 0.0026], ["H", "4a", 0, 0.4426, 0.9941]], "relaxed_in": "BEEF-vdW", "starting_structure": "a calculated one from the Materials Project", "before_relaxation": {"space_group": "Cmc2_1", "cell": {"a": 4.322, "b": 11.383, "c": 4.504}, "sites": [["Cs", "4a", 0, 0.1384, 0], ["O", "4a", 0, 0.4083, 0.0287], ["H", "4a", 0, 0.467, 0.8709]]}}, "notes_on_the_results": {"notes": ["Relaxed CsOH: space group Cmc2_1, which is within 0.1 Å of space group Cmcm, 6 atoms in the primitive cell, 22.96 Å³ per atom, 3.61 g/cm³", "Neighbours: Cs has 5 O (1 at 2.93, 2 at 3.23 and 2 at 3.25 Å) [CsO₅ square pyramid]. O has 1 H at 0.96 Å and 5 Cs (1 at 2.93, 2 at 3.23 and 2 at 3.25 Å). H has 1 O at 0.96 Å.", "The strongest bonds, judged by their lengths, form layers, and the shortest contact between those is H–H at 2.76 Å.", "DFT ends in this structure from a learned potential's guess, which lay near the starting structure.", "Formation energy: −1.307 eV per atom, from bcc Cs (space group Im-3m), O₂ molecules and H₂ molecules.", "Magnetism: no moments survive from a start with parallel spins.", "Band gap (BEEF-vdW): 3.06 eV, indirect, from the zone-boundary point k = (0, 1, 0) to Γ. The least direct gap is 3.12 eV, at Γ. Here k is in the reciprocal axes of the conventional cell."]}, "run_times": {"this_calculation": ["VASP, BEEF-vdW single point (6 atoms, 48 k-points, spin-polarised, light settings): 25 s on 16 vCPUs (Intel Xeon).", "The learned potential PET-OMat, finite-difference Hessian to precondition DFT's relaxation, 3 runs (6 atoms): 8 to 16 s each on 4 vCPUs (AMD EPYC), summing to 34 s.", "VASP, BEEF-vdW relaxation, 3 runs (6 atoms): from 2.0 min (160 k-points, 3 steps) to 4.7 min (48 k-points, 18 steps) on 16 vCPUs (AMD EPYC), summing to 10 min.", "VASP, BEEF-vdW single point with band energies (6 atoms, 75 k-points, bands at 120 k-points): 65 s on 16 vCPUs (AMD EPYC).", "Together these used 3.1 vCPU-hours."]}}